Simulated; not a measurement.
{"property": "migration barrier of a dopant or an impurity", "host": "ZnSe", "host_structure": "zinc-blende", "guest": "Al", "defect": "interstitial Al", "charge": 1, "unpaired_electrons": 0, "choice_of_charge": "A rough first look in r²SCAN tried the charges +3 and +1. This one was taken as the lowest of those over part of the gap. It needn't be the stable one at a given Fermi level.", "definition": "The highest point of the lowest path that was found on which the guest can travel without end in at least one direction, counted from the defect's lowest form (a form is a relaxed local minimum), at a fixed charge and spin. As for diffusion in equilibrium, the path needn't pass through that form, though a guest that starts there has to get out of it first. The guest may take a host atom's site while that atom stays beside it (within 3.3 Å for the lowest form, unless the path has a lower one, and about 4.7 Å on the way, or 0.3 Å more in the larger cell). It leaves out the energy to form the defect, and any trapping at others.", "method": "Plane-wave PAW DFT in our DFT code, on the host's r²SCAN lattice, with the supercell fixed and all atoms free. Forms were relaxed from many starts and joined by climbing-image elastic bands, in r²SCAN at 420 eV, in 64 sites with 2×2×2 k-points. The search then went on from its low forms and hops in 128 sites with one mean-value k-point. In all it took 100 relaxations and 97 bands in r²SCAN. r²SCAN's barrier is from single points on the deciding structures, at 520 eV with 2×2×2 k-points. HSE06's adds to each of those the change from r²SCAN to HSE06 in the 64-site cell, where both relaxed the forms and the bands. HSE06 had no search of its own. The barrier has no spin polarisation. Single points at 420 eV, with the searches' k-points, then tested the lowest form and the highest saddle against r²SCAN's triplet and, if that lay under 2.5 eV above, against a start with opposite spins. Warnings about magnetism can come from those. A charged cell has a uniform background, and no correction, which would nearly cancel in a barrier. There is no zero-point, thermal, spin–orbit or added dispersion term.", "known_errors": "Against measured barriers of interstitials, r²SCAN missed 13 in covalent semiconductors, mostly silicon, by 0.11 eV on average (at worst 0.75 too low); 5 of H, Li and He in TiO₂, SnO₂ and In₂O₃ by 0.42 eV on average (at worst 1.15 too low); and 10 loosely measured ones, most in nitrides, by 0.43 eV on average (at worst 1.15 too low). HSE06 did about as well. None was of a halogen or in HfO₂, ZrO₂ or Al₂O₃, and a measured barrier can include trapping or be along a harder direction. The search can miss a lower form or path. A second one, with other random starts and twice the effort, moved 3 of 97 barriers by over 0.1 eV. VASP, on the same structures, came within 0.02 eV of 18 r²SCAN barriers of closed-shell defects in hosts with a gap, on average, and 0.11 at worst.", "migration_barrier_eV": {"r2SCAN": 1.01, "HSE06": 0.86}, "r2SCAN_barrier_is_for_travel": "in all three dimensions", "directions": {"about": "These are r²SCAN's as relaxed, and those by extent count from form A. Directions and planes are in the conventional cell, and stand for their equivalents, which together may span more dimensions than one path does. All but the lowest had a lighter search, and so are upper bounds.", "r2SCAN_barriers_by_extent_of_travel_eV": {"in all three dimensions": 0.95}, "if_it_never_rests_on_a_host_site": {"r2SCAN_barrier_eV": 0.26, "from_a_form_whose_r2SCAN_energy_is_eV": 0.69, "which_is": "Al between the sites. Nearest to the guest are 4 Zn at 2.62 Å and 6 Se at 2.88 to 2.94 Å."}}, "path": {"about": "Structures and energies here are r²SCAN's as relaxed, before the final single points, and energies count from form A. A letter stands for all of a form's copies by symmetry, and a hop may be taken either way. Up to five of the lowest forms are listed, with those on the path. Other atoms than those named may lie well off their sites.", "forms": {"A": {"r2SCAN_energy_eV": 0.0, "is": "Al 0.5 Å from a site of Zn, with a displaced Zn atom 2.4 Å from it. Nearest to the guest are 1 Zn at 2.42 Å and 4 Se at 2.50 to 2.61 Å."}, "B": {"r2SCAN_energy_eV": 0.47, "is": "Al 0.5 Å from a site of Zn, with a displaced Zn atom 2.3 Å from it. Nearest to the guest are 1 Zn at 2.31 Å and 3 Se at 2.42 to 2.44 Å."}, "C": {"r2SCAN_energy_eV": 0.5, "is": "Al 0.6 Å from a site of Zn, with a displaced Zn atom 2.2 Å from it. Nearest to the guest are 1 Zn at 2.24 Å and 3 Se at 2.41 Å."}, "D": {"r2SCAN_energy_eV": 0.67, "is": "Al on a site of Zn, with a displaced Zn atom 2.4 Å from it. Nearest to the guest are 1 Zn at 2.44 Å and 4 Se at 2.48 to 2.57 Å."}, "E": {"r2SCAN_energy_eV": 0.69, "is": "Al between the sites. Nearest to the guest are 4 Zn at 2.62 Å and 6 Se at 2.88 to 2.94 Å."}, "F": {"r2SCAN_energy_eV": 0.82, "is": "Al between the sites. Nearest to the guest are 1 Se at 2.37 Å, 1 Zn at 2.38 Å, 2 Se at 2.66 Å and 2 Zn at 2.93 Å."}}, "hops": [{"hop": 1, "between": ["E", "F"], "largest_moves": "Al by 2.2 Å", "r2SCAN_energies_along_it_eV": [0.69, 0.73, 0.8, 0.91, 0.95, 0.91, 0.82], "is_the_highest": true}], "a_sequence_of_hops_that_repeats": [1, 1], "at_the_highest_saddle": "Nearest to the guest are 1 Se at 2.33 Å, 1 Zn at 2.36 Å, 1 Se at 2.59 Å and 1 Zn at 2.69 Å.", "r2SCAN_top_of_the_lowest_path_found_that_passes_through_A_as_relaxed_eV": 1.2}, "r2SCAN_as_relaxed_by_sites_in_the_supercell_eV": {"64": 1.04, "128": 0.95, "64, for the larger cell's form and saddle": 1.03}, "structures": {"about": "The cells are the host's r²SCAN ones. The atoms are those within 4.5 Å of the guest, in Å from it, as r²SCAN relaxed them. The saddle needn't lie beside the lowest form.", "space_group": "F-43m (216)", "conventional_cell_ang": [[5.666, 0.0, 0.0], [0.0, 5.666, 0.0], [0.0, 0.0, 5.666]], "supercell_ang": [[0.0, 11.332, 11.332], [11.332, 0.0, 11.332], [11.332, 11.332, 0.0]], "lowest_form": ["Al 0.00 0.00 0.00", "Zn -1.39 -1.41 -1.41", "Se -1.18 1.86 -1.17", "Se -1.18 -1.17 1.86", "Se 1.86 -1.18 -1.18", "Se 1.51 1.51 1.51", "Zn -2.64 0.46 -2.62", "Zn -2.64 -2.62 0.47", "Zn 0.47 -2.64 -2.64", "Zn 0.30 3.19 -2.62", "Zn 0.30 -2.62 3.19", "Zn 3.19 0.30 -2.62", "Zn 3.19 -2.62 0.30", "Zn -2.62 3.20 0.31", "Zn -2.62 0.31 3.20", "Zn 3.02 3.02 0.24", "Zn 0.23 3.02 3.02", "Zn 3.02 0.24 3.02", "Se -4.03 -1.15 -1.15", "Se -1.15 -1.16 -4.03", "Se -1.15 -4.03 -1.16"], "highest_saddle": ["Al 0.00 0.00 0.00", "Se 0.14 2.08 1.04", "Zn -1.99 -0.31 -1.23", "Se 2.24 -1.23 0.39", "Zn 1.24 0.18 2.38", "Se -0.47 -1.57 -2.74", "Zn 0.89 -2.85 -1.15", "Zn 1.13 3.10 -1.00", "Se -0.45 -1.30 3.25", "Se 2.31 1.48 -2.43", "Se -3.40 -1.43 0.40", "Zn -1.89 -2.74 1.78", "Zn 3.80 0.14 -1.02", "Zn 0.94 0.04 -3.92", "Zn -1.94 3.04 1.97", "Se -0.46 -4.16 0.38", "Se -3.20 1.45 -2.37"]}, "warnings_in_any_run_including_those_set_aside": {"cutoff_below_recommended": "The cutoff of 420 eV is below the recommended 500 eV.", "barrier_in_doubt": "The path is highest at an end point, so it has no barrier, to the accuracy of force_tolerance.", "neb_end_point": "The last end point has a residual force of 0.0589 eV/Å, so the barrier from this end point is underestimated.", "lost_moment": "An atom or the cell lost its initial magnetic moment."}, "run_times": ["a first look at one charge, with several r²SCAN relaxations side by side, in our DFT code (65 atoms): 652 s on 16 vCPUs (AMD EPYC).", "a stretch of the search, which is many r²SCAN relaxations and elastic bands, in our DFT code, 9 runs (65 to 129 atoms): 3,487 to 6,876 s each on 16 vCPUs (AMD EPYC).", "r²SCAN single point, in our DFT code, 2 runs (65 atoms): 72 to 97 s each on 16 vCPUs (AMD EPYC).", "r²SCAN single point, at the higher cutoff and on the finer mesh, in our DFT code, 2 runs (129 atoms): 193 to 195 s each on 16 vCPUs (AMD EPYC).", "relaxations in r²SCAN and then in HSE06, in our DFT code (65 atoms): 299 s on 16 vCPUs (AMD EPYC).", "elastic bands in r²SCAN and then in HSE06, with their ends' relaxations, in our DFT code (65 atoms): 1,307 s on 16 vCPUs (AMD EPYC).", "HSE06 single point, in our DFT code (65 atoms): 252 s on 16 vCPUs (AMD EPYC).", "r²SCAN single points that test a closed shell against spin-polarised states, in our DFT code (129 atoms): 445 s on 16 vCPUs (AMD EPYC).", "r²SCAN and HSE06 single points that test a closed shell against spin-polarised states, in our DFT code, 2 runs (65 atoms): 1,131 to 1,851 s each on 16 vCPUs (AMD EPYC)."]}